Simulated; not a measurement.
{"formula": "Y2Ni2Sn3", "space_group": "Cmcm", "property": "optical response and colour of a metal", "method": {"name": "r²SCAN", "program": "dft", "known_error": "In our tests on 21 metals, its reflectance near 633 nm missed the measured one by 4 percentage points in the median, but by 19 to 28 in copper, TiN and AuAl₂, and in an earlier test by 38 in VN."}, "notes": ["The spectrum is that of independent particles, without local fields or spin–orbit coupling. The free electrons' damping isn't calculated, but taken as 0.1 eV. The transitions between bands are smeared by 0.1 eV, and their lifetimes, which would smooth peaks and dips, are left out.", "A reflectance is a flat surface's at normal incidence, and the colour is that of its mirror reflection in daylight. They and ε are means over polarisations. The film is free-standing and has that mean ε, and the sunlight is AM1.5G. The sphere is far smaller than the wavelength, and a value for a range is a mean over photon energy.", "The lowest plasmon is taken as the first energy at which ε₁ rises through zero with an ε₂ under 2, or under 5 if that zero is sharp. The strongest peak of energy loss can lie far higher. Over 8 eV ε₁ often grazes zero, so the plasmon can be many eV wide, and another zero could have counted. Its energy hasn't been tested against measurement."], "values": {"unscreened_plasma_energy_of_free_electrons_eV": 2.53, "least_unscreened_plasma_energy_over_polarisations_eV": 2.33, "polarisation_of_plasmon_and_onset": "along a", "lowest_plasmon_eV": 14.32, "interband_onset_eV": null, "reflectance_percent": {"450 nm": 46, "550 nm": 46, "633 nm": 50, "650 nm": 51}, "permittivity_at_633_nm": {"ε1": 2.1, "ε2": 18}, "interband_ε2": {"0.5 eV": 35, "0.75 eV": 30, "1 eV": 27, "1.25 eV": 24, "1.5 eV": 25, "2 eV": 18, "3 eV": 15, "5 eV": 9.2}, "colour_CIELAB": {"L*": 74, "a*": 2, "b*": 1, "C*": 3}, "sunlight_absorbed_by_an_opaque_piece_percent": 48, "daylight_through_a_10_nm_film_percent": 27, "width_of_hyperbolic_range_eV": 0.0, "absorption_of_a_small_sphere_in_water_um2_per_um3": {"400 to 700 nm": 14, "700 to 1350 nm": 5.2}, "mean_interband_ε2_from_800_to_2500_nm": 27}, "structure": {"cell": {"a": 4.387, "b": 19.128, "c": 7.066}, "sites": [["Y", "4c", 0, 0.0397, 0.25], ["Y", "4c", 0, 0.8351, 0.25], ["Ni", "8f", 0, 0.2946, 0.5535], ["Sn", "4c", 0, 0.2164, 0.25], ["Sn", "8f", 0, 0.4253, 0.0455]], "relaxed_in": "r²SCAN", "starting_structure": "a guess, made by putting other elements into a known structure and scaling its cell"}, "ground_state": {"method": "r²SCAN", "program": "dft", "energy_above_hull_meV_per_atom": 62, "magnetic_order": "none"}, "notes_on_the_results": {"notes": ["The free electrons' plasma energy is 2.53 eV (2.8 along a, 2.3 along b and 2.4 along c). The plasmon is given for light polarised along a, where the crystal conducts best. That polarisation's ε₁ first rises through zero at 0.71 eV, but with an ε₂ of 35 that is too damped to count as a plasmon. The lowest zero that is sharp, or has little loss, is the plasmon at 14.32 eV.", "For light polarised along a, the ε₂ of the transitions between bands is already over 1 at 0.3 eV, the lowest energy that is looked at, so no onset is given. A clear window, in which it stays under 1 just above the plasmon, is looked for only where the plasmon lies under 5 eV.", "At 633 nm, depending on the polarisation, it reflects 46% along a, 54% along b and 51% along c, a contrast of 7 points by the unrounded values.", "The absorption of a small sphere of it in water has no strong, clear peak between 0.5 and 5 eV, but rises to 57 μm² per μm³ by 5 eV. The sphere's plasmon needs ε₁ near −3.5 and a small ε₂.", "From 2.65 eV to 4.22 eV, ε₁ is negative for one polarisation and positive for another, and that is the widest of several such stretches. But to count as hyperbolic it has to be larger in size than ε₂ in both, and no such range is 0.05 eV wide. Within that stretch it comes nearest at 3.28 eV, where ε is 4.9 + 14i along a, −3.1 + 14i along b and 0.57 + 15i along c."]}, "run_times": {"this_property": ["r²SCAN single point with independent-particle optics (14 atoms, 240 k-points, 120-point k-mesh for the optics, 226 bands, k·p interpolation between the k-points): 6.2 min on 4 vCPUs (Intel Xeon)."]}}